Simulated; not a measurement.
{"formula": "CuF3", "space_group": "R-3c", "property": "phonon spectrum", "method": {"name": "harmonic phonons by finite displacements in r²SCAN", "program": "The DFT code for the forces and phonopy 4.13 for the interpolation, with our own scripts for the force constants and sums", "known_error": "In our tests of r²SCAN on magnetic insulators, mostly with a U, the highest optical frequency at Γ, without any longitudinal shift, was typically 1% from the measured one and at worst 35% (17 crystals), and the entropy, which lacks the spins' part, up to 22% too low (4)."}, "notes": ["The force constants are from frozen waves at 4 distinct wavevectors, on a superlattice that is at least 9 Å across.", "The LO–TO splitting is from Born charges and ε∞ found by perturbation theory with PBEsol+U, on the crystal as relaxed in PBEsol+U, with a U of 7 eV on Cu, so the longitudinal modes and the highest frequency are less sure than the rest.", "The optical frequencies at Γ are without the shift of the longitudinal modes.", "On a superlattice under 10 Å across the displacements may be off by 5% or more, since it has few of the long waves on which they rest.", "The sums over the modes are given whether or not the crystal survives to each temperature, and leave out anharmonicity, thermal expansion and the spins' part.", "An instability between the calculated wavevectors could be missed, as could a weak one to a uniform strain.", "The Debye temperature is that of a Debye spectrum with the same mean frequency, and can lie far from the usual one, which rests on the sound waves.", "The dispersion's lines are in the reciprocal axes of the conventional cell, and run from Γ up to the wave that doubles the primitive cell. A point with * is interpolated, which is least sure for the lowest branches, and can make a real mode imaginary. At ζ = 0 the longitudinal modes have their shift for that direction. On a superlattice under 10 Å across, a low mode with * can be off by half or more, as one was in our test of HfVGe.", "Wavevectors q are in the reciprocal axes of the conventional cell.", "The remaining notes are on the crystal's structure and ground state.", "r²SCAN can choose the wrong magnetic order, or give one to a crystal that really has none."], "caution": "The crystal's structure or ground state is in some doubt; see the notes after the results.", "structure": {"cell": {"a": 4.855, "c": 13.008}, "sites": [["Cu", "6b", 0, 0, 0], ["F", "18e", 0.3713, 0, 0.25]], "relaxed_in": "r²SCAN", "starting_structure": "a calculated one, made by putting other elements into a structure from the Materials Project or the Crystallography Open Database and relaxing it with the learned potential PET-OMat"}, "values": {"has_imaginary_modes": false, "highest_frequency_cm-1": 603, "optical_frequencies_at_gamma_cm-1": [153, 153, 202, 202, 236, 241, 257, 258, 258, 284, 316, 316, 386, 388, 388, 466, 466, 529, 539, 539, 562], "highest_longitudinal_frequency_at_gamma_cm-1": 603, "frequencies_at_zone_boundary_cm-1": {"q = (0, 1/2, 1)": [97, 98, 151, 155, 170, 191, 206, 209, 221, 234, 253, 265, 268, 276, 318, 392, 403, 422, 467, 513, 529, 530, 536, 539], "q = (1/2, 0, 1/2)": [127, 127, 140, 140, 177, 177, 192, 192, 240, 240, 271, 271, 314, 314, 334, 334, 356, 356, 516, 516, 518, 518, 589, 589], "q = (0, 0, 3/2)": [135, 135, 135, 135, 184, 184, 225, 225, 225, 225, 243, 243, 337, 337, 337, 337, 339, 339, 517, 517, 517, 517, 590, 590]}, "dispersion_cm-1": {"(ζ, 0, 0)": {"ζ = 0": [0, 0, 0, 153, 153, 202, 203, 236, 241, 257, 258, 267, 284, 316, 316, 386, 388, 394, 466, 466, 529, 539, 562, 602], "ζ = 3/8*": [96, 98, 130, 154, 160, 193, 194, 213, 222, 251, 267, 274, 284, 318, 326, 343, 372, 382, 492, 507, 522, 533, 577, 586], "ζ = 3/4*": [99, 125, 141, 154, 172, 191, 195, 213, 232, 242, 245, 259, 300, 321, 326, 346, 346, 403, 487, 515, 515, 539, 572, 582], "ζ = 9/8*": [95, 107, 140, 153, 159, 204, 208, 220, 229, 237, 244, 261, 304, 316, 329, 343, 374, 374, 490, 507, 525, 535, 575, 589], "ζ = 3/2": [97, 98, 151, 155, 170, 191, 206, 209, 221, 234, 253, 265, 268, 276, 318, 392, 403, 422, 467, 513, 529, 530, 536, 539]}, "(ζ, ζ, 0)": {"ζ = 0": [0, 0, 0, 153, 153, 202, 203, 236, 241, 257, 258, 267, 284, 316, 316, 386, 388, 394, 466, 466, 529, 539, 562, 602], "ζ = 1/6*": [67, 92, 100, 156, 157, 198, 200, 222, 224, 248, 262, 280, 284, 318, 332, 347, 358, 400, 481, 499, 524, 537, 573, 592], "ζ = 1/4*": [94, 129, 133, 160, 160, 185, 191, 204, 220, 256, 267, 271, 285, 323, 324, 332, 358, 407, 488, 514, 515, 536, 575, 580], "ζ = 1/3*": [117, 131, 141, 159, 166, 176, 191, 201, 218, 256, 260, 265, 283, 304, 314, 347, 382, 412, 494, 498, 524, 534, 563, 567], "ζ = 1/2": [97, 98, 151, 155, 170, 191, 206, 209, 221, 234, 253, 265, 268, 276, 318, 392, 403, 422, 467, 513, 529, 530, 536, 539]}, "(0, 0, ζ)": {"ζ = 0": [0, 0, 0, 153, 153, 202, 202, 236, 241, 258, 258, 269, 284, 316, 316, 386, 388, 388, 466, 466, 539, 539, 562, 603], "ζ = 3/8*": [41, 41, 55, 154, 154, 204, 204, 232, 238, 255, 255, 278, 280, 317, 317, 381, 381, 382, 474, 474, 538, 538, 565, 602], "ζ = 3/4*": [78, 78, 107, 155, 155, 207, 207, 226, 228, 247, 247, 271, 297, 320, 320, 366, 366, 372, 488, 488, 534, 534, 573, 600], "ζ = 9/8*": [110, 110, 150, 150, 150, 209, 214, 214, 232, 237, 237, 257, 319, 326, 326, 350, 350, 357, 504, 504, 527, 527, 582, 596], "ζ = 3/2": [135, 135, 135, 135, 184, 184, 225, 225, 225, 225, 243, 243, 337, 337, 337, 337, 339, 339, 517, 517, 517, 517, 590, 590]}}, "density_of_states": {"bin_width_cm-1": 40, "percent_of_modes": [0, 1, 5, 11, 11, 11, 11, 9, 7, 7, 2, 1, 8, 9, 7, 0]}, "mean_frequency_cm-1": 312, "mean_frequency_by_element_cm-1": {"Cu": 284, "F": 321}, "debye_temperature_of_the_mean_frequency_K": 599, "widest_gap_cm-1": 44, "branch_groups": [{"branches": 18, "range_cm-1": [0, 422], "kinetic_energy_percent": {"F": 71, "Cu": 29}}, {"branches": 6, "range_cm-1": [466, 603], "kinetic_energy_percent": {"F": 86, "Cu": 14}}], "zero_point_energy_meV_per_atom": 58.0, "vibrational_free_energy_meV_per_atom": {"50 K": 58, "100 K": 57, "200 K": 48, "298 K": 30, "600 K": -60, "1000 K": -237}, "vibrational_entropy_J_per_K_mol_atoms": {"50 K": 0.9, "100 K": 4.4, "200 K": 13.1, "298 K": 20.5, "600 K": 36.0, "1000 K": 48.4}, "isochoric_heat_capacity_J_per_K_mol_atoms": {"50 K": 2.4, "100 K": 8.4, "200 K": 16.6, "298 K": 20.3, "600 K": 23.6, "1000 K": 24.4}, "isochoric_specific_heat_at_298_K_J_per_g_K": 0.673, "mean_on_site_force_constant_N_per_m": {"Cu": 378, "F": 141}, "rms_displacement_along_one_axis_at_298_K_Å": {"Cu": 0.065, "F": 0.095}, "rms_displacement_along_one_axis_at_0_K_Å": {"Cu": 0.036, "F": 0.06}, "rms_displacement_by_axis_at_298_K_Å": {"Cu": {"c": 0.063, "perpendicular to c": 0.066}, "F": {"c": 0.097, "perpendicular to c": 0.093}}}, "ground_state": {"method": "r²SCAN", "program": "dft", "energy_above_hull_meV_per_atom": 0, "magnetic_order": "antiferromagnetic"}, "notes_on_the_results": {"notes": ["The zone's boundary is listed only where a wave doubles the cell. The softest mode there has 59% of its kinetic energy on Cu and 41% on F.", "The forces are those of its calculated antiferromagnetic order at 0 K.", "The remaining notes are on the crystal's structure and ground state.", "Without a U, the gap in r²SCAN of a compound with moments on an open d shell can be several times too narrow."]}, "run_times": {"this_property": ["r²SCAN single point (8 atoms, 400 k-points, spin-polarised): 18 s on 4 vCPUs (AMD EPYC).", "r²SCAN single point, 23 runs (spin-polarised): from 12 s (8 atoms, 400 k-points) to 38 s (16 atoms, 200 k-points) on 16 vCPUs (AMD EPYC), summing to 9.4 min.", "PBEsol+U single point, 2 runs (8 atoms, spin-polarised): 6 s (100 k-points) and 12 s (432 k-points) on 4 vCPUs (AMD EPYC).", "PBEsol+U relaxation (8 atoms, 100 k-points, spin-polarised, 7 steps): 13 s on 4 vCPUs (AMD EPYC).", "PBEsol+U single point with band energies, 2 runs (8 atoms, 432 k-points, spin-polarised): 21 s (bands at 149 k-points) and 21 s (bands at 119 k-points) on 4 vCPUs (AMD EPYC).", "PBEsol+U DFPT permittivity and Born charges with their ground state (8 atoms, 196 k-points, further k-points of its own for the field's response, spin-polarised): 27 s on 16 vCPUs (AMD EPYC).", "phonopy, phonon spectrum and thermal properties from given force constants (8 atoms): 3 s on 4 vCPUs (Intel Xeon).", "phonopy, phonon density of states from given force constants (8 atoms): 2 s on 4 vCPUs (Intel Xeon).", "phonopy, phonon dispersion from given force constants (8 atoms): 1 s on 4 vCPUs (Intel Xeon).", "Together these used 2.7 vCPU-hours."]}}